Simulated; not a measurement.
{"formula": "SrPd6SiAs3", "space_group": "P-6m2", "property": "electric field gradients and quadrupole couplings", "method": {"name": "r²SCAN", "program": "dft", "known_error": "In our tests on 74 crystals, 83 quadrupole couplings of various elements lay typically 10% from the measured ones, and within 25% four times in five, though small ones can be far off."}, "notes": ["The gradients are for atoms at rest. Vzz is the tensor's principal value of largest size. A coupling is the size of eQVzz/h, for the isotope's tabulated quadrupole moment Q (Stone, IAEA, INDC(NDS)-0833, 2021). A site's number counts its element's sites in the structure's order."], "caution": "Some of these results are doubtful; see the notes after them.", "values": {"sites": {"Sr": {"Vzz_1e21_V_per_m2": -2.37, "asymmetry": 0.0, "isotope": "87Sr", "quadrupole_coupling_size_MHz": 17.5, "highest_NQR_line_MHz": 2.91}, "Pd1": {"Vzz_1e21_V_per_m2": null}, "Pd2": {"Vzz_1e21_V_per_m2": null}, "Si": {"Vzz_1e21_V_per_m2": -0.76, "asymmetry": 0.0}, "As": {"Vzz_1e21_V_per_m2": 1.41, "asymmetry": 0.86, "Vzz_axis": "at right angles to c", "isotope": "75As", "quadrupole_coupling_size_MHz": 10.6, "highest_NQR_line_MHz": 5.94}}}, "structure": {"cell": {"a": 7.35, "c": 3.948}, "sites": [["Sr", "1a", 0, 0, 0], ["Pd", "3j", 0.5319, 0.4681, 0], ["Pd", "3k", 0.2055, 0.7945, 0.5], ["Si", "1c", "1/3", "2/3", 0], ["As", "3k", 0.8117, 0.1883, 0.5]], "relaxed_in": "r²SCAN", "starting_structure": "a calculated one from the Open Quantum Materials Database"}, "ground_state": {"method": "r²SCAN", "program": "dft", "energy_above_hull_meV_per_atom": 62, "magnetic_order": "none"}, "notes_on_the_results": {"notes": ["In 10²¹ V/m², Vzz comes out as +2.44 (asymmetry 0.43) at Pd1 and −3.87 (asymmetry 0.37) at Pd2. That isn't given as a value, since it's what is left of large parts that cancel, on which our codes have disagreed.", "At As, a coarser mesh of k-points changes the gradient by 19%.", "By Löwdin's projections, As's p orbital along the axis of Vzz holds 1.17 electrons, and the two across it 1.20 each on average. These counts move charge from anions to cations, so they compare only between sites with like neighbours, and to about 0.03 electron. In our tests an imbalance of under 0.2 electron followed the gradient poorly.", "At Sr and Si, a coarser mesh of k-points may change the gradient by up to a quarter, or by 0.04 × 10²¹ V/m² where it is small.", "Where the asymmetry is near 1, Vzz's sign and axis say little."]}, "run_times": {"this_property": ["r²SCAN single point with electric field gradients (11 atoms, 1,296 k-points): 19 s on 16 vCPUs (AMD EPYC).", "r²SCAN single point with electric field gradients (11 atoms, 637 k-points): 34 s on 4 vCPUs (AMD EPYC).", "r²SCAN single point (11 atoms, 637 k-points): 50 s on 4 vCPUs (AMD EPYC).", "Together these used 11 vCPU-minutes."]}}